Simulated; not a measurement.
{"formula": "V3Si", "space_group": "Pm-3n", "property": "the elastic constants, and the bulk, shear and Young's moduli", "method": {"name": "small strains, starting from the crystal as relaxed in r²SCAN", "program": "our DFT code", "run_in": "r²SCAN", "as_run": ["Our DFT code strained the relaxed crystal, in r²SCAN."], "in_general": "The cell is strained slightly along each independent direction, its atoms are relaxed, and the elastic constants are read from the stresses, in the ground state's own method and magnetic order. The moduli are Hill's means for a dense polycrystal at 0 K. They say how a perfect crystal gives at first, and nothing of when it yields or breaks. Our DFT code, VASP or ABINIT gives the forces and stresses, and our own scripts fit the constants to them. Outside our DFT code they also relax the atoms, and they correct VASP's stress for its cutoff."}, "notes": ["Our DFT code strained the relaxed crystal, in r²SCAN."], "structure": {"cell": {"a": 4.677}, "sites": [["V", "6c", 0.25, 0, 0.5], ["Si", "2a", 0, 0, 0]], "relaxed_in": "r²SCAN", "starting_structure": "a measured one from the Crystallography Open Database"}, "values": {"bulk_modulus_in_GPa": 206, "shear_modulus_in_GPa": 86, "Young's_modulus_in_GPa": 227}, "notes_on_the_results": {"notes": ["Elastic constants in GPa (atoms relaxed under strains of about 2%): C₁₁ = 336, C₁₂ = 141, C₄₄ = 79.6.", "A polycrystal, by Hill's mean: bulk modulus 206 GPa, shear modulus 86.4 GPa, Young's modulus 227 GPa, Poisson's ratio 0.32."]}, "run_times": {"this_calculation": ["Our DFT code, r²SCAN relaxation in a fixed cell for the elastic constants, 3 runs (8 atoms, 15×15×15 k-mesh, spin-polarised): from 28 s (1 step) to 3.2 min (5 steps) on 16 vCPUs, summing to 5.9 min."]}}